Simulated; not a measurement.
{"formula": "Rb3SbO3Se", "space_group": "R3c", "property": "orbital make-up of the electronic states", "method": {"name": "r²SCAN+rVV10, with Löwdin's projections of the states", "program": "our DFT code", "known_error": "In our tests on 61 crystals, our DFT code and VASP agreed within 0.05 eV on a centre and 1 point on a share nine times in ten, but another choice of orbitals often changes a share by 10 to 60% of itself, and typically moves a centre by 0.1 eV, or by 0.3 for an early metal's d and 0.7 for a metal's p."}, "notes": ["Our DFT code projects the states on free atoms' orbitals, made orthogonal by Löwdin's method, and our own script averages over energy, so counts and shares are approximate.", "A shell's centre is the mean energy of the middle 80% of its filled states, over all its element's atoms, and its marks are the means around their 10% and 90% points. Its count includes its share of the bonds, so a formally empty shell has one too.", "What a shell has below the lowest energy that is counted, as in the 2s bands of N, O and F, is left out, so its count can be short.", "Energies are from the valence-band top, and states are counted down to −12 eV, or −17 for Rb 4p and Sb 5s. A shell may have gaps between its marks, so its centre is a mean and needn't be a level. Weight in a distant band can pull a mark far out, and the centre too.", "The shares of the highest filled and the lowest empty state are means over any states that are degenerate with them. Those within 0.3 eV can differ, since a flatter band nearby can outweigh that state.", "These states are calculated without spin–orbit coupling, which would split Rb 4p, Sb 5p and Se 4p.", "The remaining notes are on the crystal's structure and ground state.", "The gap in r²SCAN+rVV10 is typically 20 to 30% too narrow, by our tests."], "caution": "Some of these results are doubtful; see the notes after them.", "values": {"filled_shells": {"Rb 4p": {"electrons_per_atom": 6.0, "centre_eV": -9.51, "lower_mark_eV": -9.8, "upper_mark_eV": -9.3}, "Sb 5s": {"electrons_per_atom": 0.8, "centre_eV": -6.66, "lower_mark_eV": -9.7, "upper_mark_eV": -6.5}, "Sb 5p": {"electrons_per_atom": 1.6, "centre_eV": -3.3, "lower_mark_eV": -9.0, "upper_mark_eV": -2.6}, "O 2p": {"electrons_per_atom": 5.1, "centre_eV": -1.34, "lower_mark_eV": -3.7, "upper_mark_eV": -0.4}, "Se 4p": {"electrons_per_atom": 4.9, "centre_eV": -0.66, "lower_mark_eV": -3.6, "upper_mark_eV": -0.1}}, "shares_within_0.3_eV_of_the_valence_band_top_percent": {"Se 4p": 68, "O 2p": 28, "the rest": 4}, "shares_within_0.3_eV_of_the_conduction_band_bottom_percent": {"O 2p": 16, "Se 4p": 13, "Sb 5s": 12, "the rest": 58}, "shares_of_the_highest_filled_state_percent": {"Se 4p": 75, "O 2p": 21, "the rest": 3}, "shares_of_the_lowest_empty_state_percent": {"O 2p": 14, "Se 4p": 11, "Sb 5s": 10, "the rest": 65}}, "structure": {"cell": {"a": 10.505, "c": 12.83}, "sites": [["Rb", "18b", 0.0286, 0.4208, 0], ["Sb", "6a", 0, 0, 0.4998], ["O", "18b", 0.1886, 0.0508, 0.9501], ["Se", "6a", 0, 0, 0.1933]], "relaxed_in": "r²SCAN+rVV10", "starting_structure": "a calculated one, made by putting other elements into a structure from the Materials Project or the Crystallography Open Database and relaxing it with the learned potential PET-OMat"}, "ground_state": {"method": "r²SCAN+rVV10", "program": "our DFT code", "energy_above_hull_meV_per_atom": 68, "magnetic_order": "none"}, "notes_on_the_results": {"notes": ["The highest energy at which Rb 4p holds most of the states is −9.18 eV, and the next band begins 2.55 eV above that.", "The rest of the states lies in shells that aren't named, such as most elements' outer s, or in no orbital, as between the atoms. At the conduction-band bottom it is so large that the named shells are a poor description. Most metals' empty p shells aren't projected on, so their neighbours' counts and shares take in part of that weight."]}, "run_times": {"this_property": ["Our DFT code, r²SCAN+rVV10 single point with density of states (16 atoms, 4×4×4 k-mesh, 8×8×8 k-mesh for the density of states): 1.9 min on 16 vCPUs (Intel Xeon)."]}}